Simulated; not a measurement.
{"material": "amorphous Zr₇₃Si₂₂W₅", "family": "amorphous metals", "design": {"base": "Zr", "second": "W", "second_percent": 5, "third": "Si", "third_percent": 22, "fourth": null, "fourth_percent": 0}, "nominal_atomic_percent": {"Si": 22.0, "W": 5.0, "Zr": 73.0}, "method": "One cell of this glass, which learned potentials quenched from the melt and DFT then relaxed. One cell's values scatter about the glass's. So fast a quench leaves more disorder than a real glass has, and the composition may really crystallise or unmix. VASP then calculated the cells in r²SCAN at one k-point, without spin. A cell counts as relaxed if no force is over 0.15 eV/Å. For the moduli, our DFT code relaxed the atoms of this cell further, to a tolerance of 0.01 eV/Å, in r²SCAN at one k-point, at VASP's volume and with spin treated as in VASP. No atom moved by more than 0.03 Å. Our DFT code then relaxed the atoms again under each of six strains, at ±1%. A cell gives no moduli if an atom then moves by over 0.15 Å. One k-point is coarse for a metal, so a finer mesh could move the moduli either way. The moduli are Voigt's averages, an upper bound. Neighbours are counted within the mean of their solid-angle shells, and their means are over the atoms. The mean bond length averages each kind of bond's median. The formation energy is from the elements' crystals and molecules, whose runs had their own cutoff and k-meshes, with no correction.", "check_against_measurements": {"summary": "Against measurements on amorphous metals, this method's mean error, and its root-mean-square error in a change, were: density 3% high and 9% (31 cases); Young's modulus 9% low and 17% (58 cases, and 2 with no value). Over amorphous materials of all sorts, they were 1% high and 2% for 50 bond lengths, and 1% high and 13% for 53 coordination numbers. No formation energy or thermal conductivity was compared. Magnetisations were compared almost only for alloys rich in Fe, Co and Ni. The spins start parallel, so a dilute alloy can keep a moment here and really be no ferromagnet, as Co₄₅Y₅₅ did, with 0.12 T. Moduli for which DFT relaxed the atoms under strain, as here, weren't compared with measurements. In those that were, a learned potential proposed how the atoms shift, which relaxes them less fully, and so gives stiffer values. So this record's method is probably further below measured moduli, on average, than that comparison shows.", "properties": {"density": {"bar": "missed, with an error in a change of 9%, against a bar of 5.5% and 80% for predicting no change", "least_change_taken_as_resolved": "10%"}, "Young's modulus": {"bar": "unchecked", "least_change_taken_as_resolved": "22%"}}}, "atoms_in_the_cell": {"Si": 22, "W": 5, "Zr": 73}, "density_g_per_cm3": 6.559, "youngs_modulus_gpa": 102.838, "mean_coordination": 11.9, "mean_bond_length_angstrom": 3.087, "formation_energy_ev_per_atom": -0.331, "bulk_modulus_gpa": 111.854, "shear_modulus_gpa": 38.179, "failures": [], "structure_from_the_learned_potential": {"cubic_cell_side_angstrom": 12.758, "positions_angstrom": {"Si": [[8.259, 0.627, 4.946], [10.685, 10.285, 2.279], [1.116, 9.686, 6.294], [1.065, 1.707, 3.546], [6.611, 5.163, 7.299], [3.124, 4.611, 1.161], [2.689, 4.278, 5.604], [1.228, 6.515, 8.91], [7.278, 2.923, 11.141], [9.141, 11.978, 11.622], [4.378, 0.934, 1.334], [3.724, 2.432, 9.692], [4.858, 9.379, 9.45], [11.29, 1.069, 4.04], [0.295, 1.515, 7.71], [10.044, 3.57, 6.988], [12.411, 3.487, 12.079], [0.942, 7.265, 3.074], [9.623, 7.102, 8.678], [12.266, 10.153, 9.845], [4.608, 5.698, 12.192], [8.08, 7.308, 1.087]], "W": [[3.195, 11.305, 6.167], [9.782, 3.157, 11.614], [4.856, 10.051, 4.638], [8.612, 5.518, 2.919], [2.54, 11.765, 0.999]], "Zr": [[8.246, 12.104, 7.441], [8.91, 5.86, 6.051], [0.599, 8.101, 11.373], [6.119, 1.224, 9.333], [0.497, 5.708, 0.744], [5.185, 11.043, 1.336], [11.723, 5.559, 7.427], [3.545, 7.175, 10.3], [12.487, 3.166, 5.604], [1.772, 3.885, 8.153], [1.319, 4.517, 3.308], [0.417, 12.188, 5.198], [3.196, 12.584, 3.499], [1.266, 6.799, 5.881], [11.378, 12.659, 9.685], [5.483, 0.34, 5.786], [6.644, 11.103, 10.617], [10.932, 7.822, 1.294], [6.415, 4.419, 4.63], [12.636, 12.347, 2.09], [10.187, 5.281, 0.429], [6.865, 7.477, 8.822], [11.512, 3.019, 9.307], [11.287, 0.969, 12.367], [2.177, 4.513, 11.172], [4.043, 12.098, 8.679], [3.902, 2.967, 3.325], [11.322, 5.819, 3.792], [8.231, 10.075, 0.769], [10.059, 11.342, 4.65], [1.006, 11.678, 11.557], [8.919, 8.278, 3.598], [11.918, 8.95, 4.492], [11.99, 8.217, 8.051], [5.797, 5.46, 1.876], [6.031, 8.187, 12.046], [1.26, 1.619, 10.395], [6.22, 10.293, 7.167], [0.698, 9.464, 1.377], [3.956, 5.984, 7.432], [7.367, 5.423, 11.977], [8.869, 1.223, 9.812], [1.79, 2.111, 0.845], [11.594, 2.918, 2.044], [9.419, 3.101, 4.276], [7.621, 2.544, 6.861], [9.381, 0.239, 2.072], [8.73, 4.593, 9.266], [5.409, 4.59, 9.718], [6.44, 7.492, 5.494], [11.325, 10.789, 7.228], [11.173, 10.426, 12.358], [2.406, 9.51, 3.788], [11.666, 5.754, 10.485], [3.83, 8.593, 6.722], [3.096, 7.471, 0.995], [3.968, 0.201, 11.557], [10.523, 0.973, 6.71], [7.0, 0.596, 12.694], [9.136, 8.915, 6.57], [3.721, 6.472, 4.089], [1.168, 11.876, 8.244], [8.126, 3.166, 1.228], [2.506, 1.436, 6.082], [9.416, 9.934, 9.523], [9.186, 7.775, 11.356], [4.933, 3.035, 12.521], [5.84, 8.366, 2.533], [7.17, 11.047, 3.908], [4.719, 3.084, 7.048], [3.396, 9.881, 11.774], [6.493, 1.486, 3.013], [2.034, 9.266, 8.912]]}}, "structure_relaxed_by_dft": {"cubic_cell_side_angstrom": 12.755, "positions_angstrom": {"Si": [[8.215, 0.65, 5.008], [10.674, 10.314, 2.289], [1.114, 9.717, 6.3], [1.068, 1.738, 3.512], [6.594, 5.196, 7.307], [3.099, 4.547, 1.139], [2.747, 4.32, 5.642], [1.162, 6.532, 8.903], [7.267, 2.893, 11.12], [9.114, 11.979, 11.489], [4.376, 0.89, 1.309], [3.748, 2.504, 9.758], [4.842, 9.342, 9.45], [11.309, 1.094, 4.054], [0.327, 1.521, 7.655], [10.009, 3.561, 6.988], [12.401, 3.497, 12.093], [0.96, 7.263, 3.14], [9.629, 7.048, 8.644], [12.306, 10.195, 9.853], [4.604, 5.679, 12.236], [8.124, 7.354, 1.044]], "W": [[3.204, 11.309, 6.115], [9.779, 3.133, 11.533], [4.878, 9.972, 4.542], [8.554, 5.509, 2.908], [2.619, 11.595, 1.079]], "Zr": [[8.262, 12.028, 7.442], [8.895, 5.837, 5.987], [0.525, 8.109, 11.401], [6.068, 1.178, 9.369], [0.499, 5.695, 0.774], [5.285, 11.04, 1.466], [11.711, 5.571, 7.316], [3.426, 7.171, 10.386], [12.459, 3.175, 5.584], [1.761, 3.91, 8.165], [1.388, 4.531, 3.331], [0.42, 12.255, 5.246], [3.137, 12.607, 3.514], [1.287, 6.806, 5.916], [11.365, 12.682, 9.693], [5.472, 0.305, 5.722], [6.65, 11.057, 10.62], [10.937, 7.868, 1.193], [6.371, 4.447, 4.661], [12.652, 12.335, 2.124], [10.236, 5.216, 0.528], [6.887, 7.531, 8.768], [11.517, 3.015, 9.262], [11.249, 0.968, 12.432], [2.176, 4.493, 11.191], [4.073, 12.047, 8.618], [3.891, 2.94, 3.314], [11.305, 5.843, 3.713], [8.256, 10.094, 0.707], [10.053, 11.389, 4.683], [0.988, 11.742, 11.652], [8.938, 8.291, 3.538], [11.862, 8.936, 4.519], [11.967, 8.238, 8.077], [5.728, 5.369, 1.958], [6.086, 8.126, 11.908], [1.258, 1.634, 10.38], [6.249, 10.293, 7.172], [0.645, 9.428, 1.38], [3.959, 6.053, 7.489], [7.361, 5.356, 12.092], [8.829, 1.254, 9.676], [1.772, 2.051, 0.804], [11.651, 2.93, 2.073], [9.423, 3.112, 4.271], [7.555, 2.582, 6.855], [9.359, 0.31, 2.174], [8.712, 4.568, 9.271], [5.427, 4.668, 9.75], [6.468, 7.549, 5.463], [11.28, 10.799, 7.232], [11.142, 10.477, 12.338], [2.369, 9.579, 3.698], [11.623, 5.716, 10.443], [3.832, 8.645, 6.686], [3.084, 7.429, 1.049], [3.953, 0.173, 11.502], [10.511, 0.976, 6.724], [7.004, 0.586, 12.687], [9.215, 8.868, 6.517], [3.768, 6.575, 4.16], [1.192, 11.893, 8.27], [8.116, 3.143, 1.225], [2.52, 1.504, 6.011], [9.414, 9.886, 9.514], [9.184, 7.696, 11.304], [4.888, 2.989, 12.46], [5.891, 8.284, 2.431], [7.247, 10.991, 3.959], [4.693, 3.105, 7.124], [3.462, 9.826, 11.819], [6.511, 1.507, 3.036], [2.038, 9.253, 8.942]]}}, "run_times": ["tight r²SCAN relaxation in our DFT code, 6 runs (100 atoms): 21 to 132 s each on 16 vCPUs (AMD EPYC, Intel Xeon).", "r²SCAN relaxations in our DFT code at a strain of each sign, 19 runs (100 atoms): 66 to 195 s each on 16 vCPUs (AMD EPYC, Intel Xeon)."]}